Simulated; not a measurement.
{"formula": "TiCoNiGe", "space_group": "I-4m2", "property": "magnetic moments under pressure", "method": {"name": "r²SCAN, from cells of slightly less and more volume with the shape and atoms relaxed, at 0 K", "program": "dft", "known_error": "In our tests of r²SCAN on three strongly magnetic metals, the net moment's fall with pressure was within 12% of the measured one in two of them, but three times too small in YFe₂, and in 29 crystals whose d ln m/d ln V was 1 or more, another meta-GGA found no magnetic order in half, and typically differed by a factor of two in the rest."}, "notes": ["The remaining notes are on the crystal's structure and ground state.", "r²SCAN puts the magnetic metals Cr, Fe and Co too low in energy beside many of their compounds, so one that has been made can seem unstable, most of all where that element is among its competing phases.", "r²SCAN can give a metal moments that are too large, or that the real one lacks, and can choose the wrong order."], "values": {"log_moment_slope_with_log_volume": 1.89, "hydrostatic_bulk_modulus_GPa": 185}, "structure": {"cell": {"a": 3.901, "c": 6.494}, "sites": [["Ti", "2a", 0, 0, 0], ["Co", "2c", 0, 0.5, 0.25], ["Ni", "2d", 0, 0.5, 0.75], ["Ge", "2b", 0, 0, 0.5]], "relaxed_in": "r²SCAN", "starting_structure": "a calculated one from the Alexandria database"}, "ground_state": {"method": "r²SCAN", "program": "dft", "energy_above_hull_meV_per_atom": 109, "magnetic_order": "ferromagnetic"}, "notes_on_the_results": {"notes": ["With 2% less and more volume (steps of 0.02 in ln V), and the shape and atoms relaxed, in the same magnetic order, the pressure changes by +3.88 and −3.53 GPa, which is a bulk modulus of 185 GPa. Each 1% of volume changes a by 0.34% and c by 0.33%.", "The integral of the spin density's size, which is 0.45 μB per atom, changes by −3.70% when squeezed and by +3.85% when stretched, so d ln m/d ln V is 1.89. The net moment changes by −0.015 and +0.014 μB per formula unit."]}, "run_times": {"this_property": ["r²SCAN relaxation in a fixed cell, 5 runs (4 atoms, 4,500 k-points, spin-polarised, 1 step): 11 to 28 s each on 16 vCPUs, summing to 1.8 min."]}}